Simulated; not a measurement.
{"property": "binding of a point defect to a dislocation", "host": "InP", "host_structure": "zinc-blende", "dislocation": "perfect screw dislocation", "burgers_vector": "1/2⟨110⟩, 4.18 Å long", "line": "⟨110⟩", "form": "glide set, reconstructed with a double period, which in r²SCAN lies 0.01 eV/Å above the lowest form found", "defect": "Ga in place of In", "series": ["Substitutes for In, and its vacancy, at the perfect screw dislocation (glide set) in InP, by defect", "Ga in place of In at the dislocations of InP, by dislocation"], "definition": "The defect's energy in the perfect crystal less that at its best place found at the core, each over the same cell without it, so that a positive value means attraction. The defect is defined by the atoms added and removed, and may take any shape. The main value has the Fermi level at the middle of each method's own gap, and on each side the charge that HSE06 makes stable there, among those found. The cores' own bands keep their filling.", "cell": "A periodic cell of 576 atoms, 16.7 Å long along the line, has two straight dislocations of opposite sign. Each lies 20 Å from the nearest other, and the cell was strained to cancel its mean stress, except along the line. They were begun undissociated, and the cell is too small for widely split partials. One dislocation takes the defect.", "method": "Plane-wave PAW DFT in our DFT code, at 0 K, with no vibrations or spin–orbit coupling. Every run has a cutoff of 330 eV (the middle of its fade, and below the program's default for many elements) and Gaussian smearing of 0.01 eV. r²SCAN relaxed the structures, at its own lattice. The values in HSE06 and a dielectric-dependent r²SCAN hybrid (10.3% exact exchange, which is 1/ε∞ in r²SCAN) are single points on those. Each supercell's energy follows our DFT code's search for lower electronic states, magnetic ones included. The reference is a perfect supercell of 576 atoms with the same length along the line. Forces are under 0.02 eV/Å, at the k-point (¼, ¼, ¼). Charged cells have Kumagai and Oba's correction, with r²SCAN's static permittivity (a mean of 12.7), and the two cells are aligned by the potential at the atoms farthest from the cores. A charge counts only where our own test finds its carriers bound to the defect, and not spread through the cell or along a core. A carrier that only a hybrid's own relaxation would trap is missed.", "search": "At the core the learned potential PET-MAD made 64 relaxations, from unlike sites and from random leaps. At each charge of the main search another learned potential relaxed 44 starts. DFT relaxed 28 structures: the lowest of those and some sites picked for their strain or bonding, and at other charges its own lowest and some with a bond opened. The perfect crystal was searched likewise, with 3 in DFT.", "known_errors": "This kind of calculation missed its small check against measurements. In Si, r²SCAN binds neutral O 44% and neutral B 90% more strongly than measured, and neutral Au 53% more weakly, though measurements average over sites. A weaker check of sites, mostly against images of nitride alloys, passed with 9 of 10: in eight cases in GaN, AlN and diamond (four from one experiment) r²SCAN puts the solute on the observed side of the core, as its size alone would, and in GaN it picks the dislocation that gathers more Al, but not the one that gathers more Mg. Binding energies in other hosts, and the charge levels, are unchecked. In 15 repeats, a cell with 1.8 times the atoms changed r²SCAN's binding by 0.025 eV (3%) on average, and by up to 0.08 eV (20%) for a charged dopant in GaAs. In 5, a longer line changed it by 0.016 eV (1%) on average. In 29 random cases, two searches from different seeds, one twice as wide and neither with exchanges of atoms, gave main values within 0.05 eV in 25. For a vacancy and an interstitial in SiC they differed by 0.6 and 0.7 eV (19 and 66%). In 6 cases the energy at some charge differed by over 0.1 eV, so the other charges and the levels are less sure. On 67 bindings in 14 semiconductors, r²SCAN in VASP differed by 0.024 eV (2%) on average, and at most by 0.18 eV (43%), for Cu in InP. That leaves out five in which VASP ended in another spin state, and those in which it gave no value. In 58 tests of r²SCAN, PBEsol and RPBE on small cells, these settings gave forces within 0.5% of those at 600 eV with the default cores.", "charge": {"at_the_core": 0, "in_the_perfect_crystal": 0}, "binding_energy_eV": {"r²SCAN": 0.03, "HSE06": 0.03, "dielectric-dependent r²SCAN hybrid": 0.03}, "agreement": "At least one is within 0.03 eV of zero, so the sign is unsure. They span 0.00 eV, or 0% of their mean size.", "by_charge": {"+2": {"r²SCAN at the core": "3 P at 2.31–2.34 Å, 0.0 μB, but not stable while the clean core is neutral, so the core itself may hold these carriers", "r²SCAN in the perfect crystal": "leaves holes in a band"}, "+1": {"r²SCAN at the core": "3 P at 2.32–2.36 Å, 1.0 μB, but not stable while the clean core is neutral, so the core itself may hold these carriers", "r²SCAN in the perfect crystal": "not calculated"}, "0": {"r²SCAN at the core": "4 P at 2.37–2.44 Å, 0.0 μB", "r²SCAN in the perfect crystal": "4 P at 2.40–2.41 Å, 0.0 μB", "binding_eV": {"r²SCAN": 0.03, "HSE06": 0.03}}, "−1": {"r²SCAN at the core": "3 P + 1 In at 2.34–2.82 Å, 1.0 μB, but not stable while the clean core is neutral, so the core itself may hold these carriers", "r²SCAN in the perfect crystal": "not calculated"}, "−2": {"r²SCAN at the core": "3 P + 1 In at 2.29–2.74 Å, 0.0 μB, but not stable while the clean core is neutral, so the core itself may hold these carriers", "r²SCAN in the perfect crystal": "leaves electrons in a band"}}, "charge_levels": {"about": "Transitions between the charges that count, in eV above the perfect crystal's valence edge, so with no shallow, hydrogen-like ones. HSE06 has only the charges that r²SCAN makes stable, or nearly so, in or near its gap, at the core or in the crystal. The core's are given only within the window in which the clean core stays neutral, as judged by the clean array's bands and by opening a bond to trap two carriers.", "r²SCAN": {"crystal's_gap": 1.03, "in_the_perfect_crystal": "none found", "window": [0.25, 0.93], "at_the_core": "none found", "binding_eV_with_the_Fermi_level_at_the_window's_ends": [0.07, 0.03]}, "HSE06": {"crystal's_gap": 1.36, "in_the_perfect_crystal": "none found", "window": [0.55, 1.25], "at_the_core": "none found", "binding_eV_with_the_Fermi_level_at_the_window's_ends": [0.07, 0.03]}}, "by_place": {"about": "r²SCAN's binding at each unlike place that it relaxed, with the charge 0 there and in the perfect crystal.", "columns": ["x from the core's middle (Å)", "y", "the clean site's volume (% over the crystal's)", "nearest atoms", "binding (eV)"], "rows": [[-4.9, 0.8, -2.7, "4 P at 2.37–2.44 Å", 0.03], [-2.4, 4.3, -2.5, "4 P at 2.38–2.44 Å", 0.02], [10.0, -9.5, 0.1, "4 P at 2.40–2.41 Å", 0.0, "between the dislocations"], [0.3, -2.8, 0.0, "4 P at 2.36–2.48 Å", -0.02], [3.9, -2.7, 0.0, "4 P at 2.40–2.41 Å", -0.03], [-1.4, 0.9, 10.8, "3 P + 1 In at 2.37–2.89 Å", -0.15], [-1.3, 1.0, 11.0, "3 P + 1 In at 2.37–2.89 Å", -0.15], [-1.4, 1.0, 10.8, "3 P at 2.26–2.34 Å", -0.28]]}, "structures_in_r²SCAN": {"about": "Of the main states. Atoms are given in Å from the guest, with z along the line, and at the core y normal to {111}. The crystal's nearest neighbours are 2.56 Å apart. A Löwdin charge depends on its basis, and suits only a comparison of the two places.", "clean_core": {"period_ang": 8.35, "in_8.35_ang_of_line": {"rings_of_3_4_5_or_7_atoms": {"5": 4, "7": 8}, "atoms_without_their_four_usual_neighbours": {"In bonded to 1 In and 3 P": 2, "P bonded to 3 In and 1 P": 2}}, "shortest_and_longest_bonds_ang": {"In–P": [2.52, 2.69], "P–P": [2.26, 2.26], "In–In": [2.95, 2.95]}, "least_and_greatest_bond_angle_deg": [90, 128]}, "at_the_core": {"ang_from_the_core's_middle": 4.9, "clean_site's_Voronoi_volume_percent_over_the_crystal's": -2.7, "clean_site's_neighbours": {"P": 4}, "electron's_potential_energy_at_the_clean_site_over_the_far_atoms'_eV": 0.11, "nearest_atoms": "4 P at 2.37–2.44 Å", "ang_off_its_site": 0.03, "host_atoms_that_moved_over_0.3_bonds": 0, "Lowdin_charge_e": 0.15, "moment_added_to_the_cell_muB": 0.0, "atoms": ["Ga 0.00 0.00 0.00", "P -2.23 -0.81 0.10", "P 1.14 -0.82 -1.91", "P 0.03 2.42 -0.30", "P 1.23 -0.77 1.97", "In 3.54 0.14 1.19", "In 1.44 -3.34 -1.43", "In 3.53 0.10 -1.75", "In -1.18 3.38 1.74", "In -3.50 0.00 -2.00", "In -2.18 -3.36 0.48", "In -3.48 0.01 2.17", "In 0.11 0.04 4.12", "In 0.11 0.04 -4.15", "In 2.39 3.47 -0.61", "In -1.18 3.38 -2.37", "In 1.41 -3.29 2.67"]}, "in_the_perfect_crystal": {"nearest_atoms": "4 P at 2.40–2.41 Å", "ang_off_its_site": 0.0, "host_atoms_that_moved_over_0.3_bonds": 0, "Lowdin_charge_e": 0.15, "moment_added_to_the_cell_muB": 0.0, "relaxation_volume_from_the_cell's_pressure_ang3": -12.1, "atoms": ["Ga 0.00 0.00 0.00", "P 0.00 2.40 0.00", "P -2.27 -0.80 0.00", "P 1.13 -0.80 1.97", "P 1.13 -0.80 -1.97", "In 3.57 0.00 2.06", "In -1.19 3.37 2.07", "In 1.19 -3.37 2.06", "In -1.19 3.37 -2.07", "In -3.57 0.00 2.07", "In 3.57 0.00 -2.06", "In 2.38 3.37 0.00", "In 1.19 -3.37 -2.06", "In -3.57 0.00 -2.07", "In -2.38 -3.37 0.00", "In 0.00 0.00 4.14", "In 0.00 0.00 -4.14"]}}, "run_times": ["r²SCAN relaxation of the host alone in the dipole's cell, with a search for lower electronic states, in our DFT code (576 atoms): 54 s on one H200.", "a search of a defect's sites and shapes, with the learned potential PET-MAD, 2 runs (576 atoms): 143 to 169 s each on 16 vCPUs (Intel Xeon).", "r²SCAN relaxation of the defect in the dipole's cell, with a search for lower electronic states, in our DFT code, 28 runs (576 atoms): 51 to 490 s each on one H100.", "relaxations with a learned potential, and not DFT, 8 runs (576 atoms): 3 to 10 s each on one shared H100.", "r²SCAN relaxation of the host after the guest has left, in the dipole's cell, with a search for lower electronic states, in our DFT code (576 atoms): 76 s on one H100.", "HSE06 single point of the defect in the dipole's cell, with a search for lower electronic states, in our DFT code, 4 runs (576 atoms): 119 to 136 s each on one H100.", "HSE06 single point of the host alone in the dipole's cell, with a search for lower electronic states, in our DFT code (576 atoms): 109 s on one H200.", "r²SCAN relaxation of carriers that the clean core traps, in the dipole's cell, with a search for lower electronic states, in our DFT code, 3 runs (576 atoms): 59 to 450 s each on one H200.", "r²SCAN relaxation of carriers that the clean core traps, in the dipole's cell, with a search for lower electronic states, in our DFT code (576 atoms): 65 s on one H100.", "HSE06 single point of carriers that the clean core traps, in the dipole's cell, with a search for lower electronic states, in our DFT code, 2 runs (576 atoms): 107 to 114 s each on one H200.", "dielectric-dependent r²SCAN hybrid single point of the defect in the dipole's cell, with a search for lower electronic states, in our DFT code (576 atoms): 164 s on one H100.", "dielectric-dependent r²SCAN hybrid single point of the host alone in the dipole's cell, with a search for lower electronic states, in our DFT code (576 atoms): 151 s on one H100.", "r²SCAN relaxation of the host alone in the perfect supercell, with a search for lower electronic states, in our DFT code (576 atoms): 46 s on one H100.", "r²SCAN relaxation of the defect in the perfect supercell, with a search for lower electronic states, in our DFT code, 3 runs (576 atoms): 48 to 62 s each on one H100.", "HSE06 single point of the defect in the perfect supercell, with a search for lower electronic states, in our DFT code (576 atoms): 122 s on one H100.", "HSE06 single point of the host alone in the perfect supercell, with a search for lower electronic states, in our DFT code (576 atoms): 111 s on one H200.", "dielectric-dependent r²SCAN hybrid single point of the defect in the perfect supercell, with a search for lower electronic states, in our DFT code (576 atoms): 165 s on one H100.", "dielectric-dependent r²SCAN hybrid single point of the host alone in the perfect supercell, with a search for lower electronic states, in our DFT code (576 atoms): 148 s on one H200."]}